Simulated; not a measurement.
{"formula": "MnAl2Si", "space_group": "P6_3/mmc", "property": "surface energy and work function", "of": {"face": "(1 0 -1 0)", "termination": "half a plane of Si, with MnAl2 at 1.14 Å beneath it as cut"}, "method": {"name": "r²SCAN on a slab", "program": "dft", "known_error": "In our r²SCAN tests on four faces of Fe and Ni, work functions were 0.25 to 1.0 eV too low, and Fe's mean surface energy matched measurement; other magnets' are untested."}, "notes": ["The slab was started in the crystal's magnetic order, and no other was tried at the face.", "The surface stress is rough: in our test on one face of a metal, it went from 0.8 to 1.9 N/m with the mesh and the thickness.", "The moments are sizes, for each element's outermost atoms, however deep those lie. Each is within a sphere whose radius is about 0.4 of its atom's shortest bond, so a change in that bond at the face changes the value by that alone.", "The cut leaves half of one plane on each side, and a face that ends in a whole plane can have very different values.", "The cut breaks 25.1 Al–Si (2.68 Å), 12.6 Mn–Al (2.65 Å), 6.3 Al–Al (2.62 Å) and 6.3 Mn–Si (2.30 Å) bonds per nm², for the two new faces together.", "The slab is bare and stoichiometric. A learned potential (PET-OMat) chose its cut and starting positions, from which r²SCAN relaxed it. A reconstruction may have been missed, and no other thickness was tried.", "The remaining notes are on the crystal's structure and ground state.", "r²SCAN can give a metal moments that are too large, or that the real one lacks, and can choose the wrong order."], "caution": "The crystal's structure or ground state is in some doubt; see the notes after the results.", "structure": {"cell": {"a": 3.983, "c": 7.944}, "sites": [["Mn", "2c", "1/3", "2/3", 0.25], ["Al", "4f", "1/3", "2/3", 0.5798], ["Si", "2b", 0, 0, 0.25]], "relaxed_in": "r²SCAN", "starting_structure": "a calculated one from the Alexandria database", "slab": {"atoms": 32, "thickness_A": 13.7, "surface_cell": {"a": 4.01, "b": 7.94, "gamma": 90.0}}}, "values": {"surface_energy_J_per_m2": 1.46, "work_function_eV": 4.53, "tensile_surface_stress_averaged_over_directions_N_per_m": 1.7, "outer_atoms_move_out_from_slab_middle_A": {"Si": 0.02}, "moment_within_spheres_of_topmost_atoms_μB": {"Mn": 1.95}, "their_moment_within_spheres_in_the_crystal_μB": {"Mn": 0.8}}, "ground_state": {"method": "r²SCAN", "program": "dft", "energy_above_hull_meV_per_atom": 58, "magnetic_order": "antiferromagnetic"}, "notes_on_the_results": {"notes": ["The remaining notes are on the crystal's structure and ground state.", "In its magnetic order, a distortion strains the crystal by up to 0.6%, which is averaged out in the structure that is given."]}, "run_times": {"this_property": ["The learned potential PET-OMat, first guess at the structure, which DFT may not use (16 atoms): 14 s on 4 vCPUs (AMD EPYC).", "The learned potential PET-OMat, screening and relaxations of candidate slabs, 4 runs: from 48 s (at most 96 atoms, 1 face) to 2.7 min (at most 96 atoms, 10 faces) on 16 vCPUs, summing to 6.6 min.", "r²SCAN relaxation in a fixed cell, 4 runs (spin-polarised, cell with vacuum): from 38 s (32 atoms, 54 k-points, 5 steps) to 6.7 min (64 atoms, 25 k-points, 6 steps) on 16 vCPUs (AMD EPYC), summing to 15 min.", "r²SCAN single point, 4 runs (spin-polarised, cell with vacuum): from 42 s (32 atoms, 112 k-points) to 7.6 min (64 atoms, 49 k-points) on 16 vCPUs (AMD EPYC), summing to 15 min.", "r²SCAN single point, 2 runs (16 atoms, spin-polarised): 93 s (980 k-points) and 95 s (1,008 k-points) on 4 vCPUs (AMD EPYC).", "r²SCAN single point, 2 runs (spin-polarised): 61 s (16 atoms, 1,029 k-points) and 65 s (32 atoms, 98 k-points, cell with vacuum) on 16 vCPUs (AMD EPYC).", "r²SCAN relaxation in a fixed cell (32 atoms, 45 k-points, spin-polarised, cell with vacuum, 5 steps): 60 s on 16 vCPUs (AMD EPYC).", "Together these used 11 vCPU-hours.", "These runs were for 5 cuts of its faces together."]}}